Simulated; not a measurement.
{"material": "anatase TiO₂ with 1 Mg for Ti and 2 Sb for Ti in 8 formula units, in the lowest arrangement found, stress-free", "wanted": "its permittivity, soft modes and gap, as a capacitor's dielectric", "series": ["anatase TiO₂ with 1 Mg for Ti in 8 formula units, made neutral, in the lowest arrangement found, stress-free: what makes it neutral changes", "anatase TiO₂ with 1 Mg for Ti and 2 M for Ti in 8 formula units, in the lowest arrangement found, stress-free: M changes", "anatase TiO₂ with n times 1 Mg for Ti and 2 Sb for Ti, in the lowest arrangement found, stress-free: the share changes", "anatase TiO₂ with 1 M for Ti and 2 Sb for Ti in 8 formula units, in the lowest arrangement found, stress-free: M changes"], "method": "Plane-wave PAW DFT in VASP 6.6.1 (a patched build, r10), at 0 K and without spin, in a neutral periodic cell, Ti₅MgSb₂O₁₆. It has a cutoff of 600 eV, mostly the GW potentials, a correction for Pulay stress, and 8 k-points, moved a quarter of a step off Γ. The learned potential PET-MAD relaxed all 6 distinct arrangements of the added and missing atoms. It then searched for distortions from 190 shaken starts, and PBEsol relaxed its lowest 2 minima and went on from the lowest. The arrangements had two searches, of which the second and longer favoured symmetric ones, and replaced the first only if PBEsol put it 3 meV per formula unit lower. Each functional relaxed the atoms and the lattice itself, and went on downhill wherever a vibration at Γ was unstable, alone or with a strain, whose stiffness was taken from the learned potential. So only distortions with this cell's period were tried. Force constants are by central differences: along all 69 directions in PBEsol, and along the soft and polar ones (12 in r²SCAN+rVV10 and 12 in the LDA) in the others, with PBEsol's between the rest. Optical permittivities and Born charges are by perturbation theory, which VASP doesn't have for meta-GGAs. So each permittivity that is labelled r²SCAN+rVV10 has that functional's structure and forces, but PBEsol's optical part and Born charges on that structure. For fields of 1 MV/cm, the atoms are relaxed at fixed strain under the field's forces on their zero-field Born charges, with the symmetry that the field leaves. Gaps are on a finer mesh through Γ. A hybrid's is for the r²SCAN+rVV10 structure, as PBEsol's gap there plus the hybrid's change from it on a coarse mesh. The dielectric-dependent hybrid is PBE0 with its share of exact exchange set to 1 over PBEsol's mean optical permittivity there.", "definitions": "Permittivities are relative and at fixed strain, for one domain with classical ions at 0 K, and have no part from moving walls, hopping defects or carriers. a, b and c are the conventional axes of the ideal anatase structure, as this cell deforms them. Where it shears them, values along a, b and c are along the three perpendicular directions that lie nearest to them. A mean is a third of the trace. A numerical range is for every force constant being 0.1 eV/Å² stiffer or softer, and a permittivity is given as over a value where a direction that carries a dipole is too flat to resolve. The permittivity between two fields is the change in electric displacement over the change in field, each applied to the relaxed cell. An axis's soft mode is the lowest transverse vibration that gives at least a tenth of the ions' permittivity along it, or else the one that gives most. Where several give about a tenth, a slight change in the forces can change which that is. A negative frequency is an imaginary one. A polar distortion is one that allows a polarisation which the ions on their ideal sites wouldn't, and may be only a dopant's off-centring. Shifts are from the nearest ideal sites, less the anions' mean shift. Their polarisation has no part from the electrons, and includes that of the atoms that move around a dopant or vacancy, which isn't ferroelectricity. Space groups hold within 0.012 Å, and coordinations are Hoppe's effective ones. A cell's framework is the bonds of the cations on Ti's sites, up to 1.3 times each one's mean length. The cell counts as its phase while it keeps most of the ideal framework's bonds, gains few others, and keeps roughly its shape, so it may be tilted, distorted, or rebuilt around a dopant.", "known_errors": ["Against measurements, where the first method is judged by marks that were set beforehand. In these checks alone, a cell with any polar distortion counts as having a 1/ε of 0, since none of the measured crystals is ferroelectric.", "1/ε of rutile, anatase, SnO₂ and GeO₂ at room temperature, in r²SCAN+rVV10, PBEsol and the LDA: 7 values are off by a mean 27%, 31% and 21%, or with signs −23%, −31% and −19% (mark 20%). That misses.", "1/ε of rutile, titanates and BaZrO₃ under 50 K, in r²SCAN+rVV10, PBEsol and the LDA: 6 values are off by a mean 32%, 49% and 31%, or with signs −27%, −49% and −2.7% (mark 20%). That misses.", "1/ε between undoped oxides or their axes, in r²SCAN+rVV10, PBEsol and the LDA: 20 changes are off by 23%, 24% and 26% of their mean size (mark 50%); the sign is right in 20, 20 and 20 of 20 (mark 80%). That passes. Scored again afterwards, with each polar cell's own permittivity: 20 changes are off by 24%, 26% and 26% of their mean size; the sign is right in 20, 19 and 20 of 20.", "1/ε with doping or alloying, in rutile, perovskites and MgO, where Al in rutile has only a sign, in r²SCAN+rVV10, PBEsol and the LDA: 7 changes are off by 132%, 122% and 136% of their mean size (mark 50%); the sign is right in 8, 5 and 7 of 10 (mark 80%). That misses. Scored again afterwards, with each polar cell's own permittivity: 7 changes are off by 62%, 72% and 63% of their mean size; the sign is right in 8, 6 and 7 of 10.", "SrTiO₃'s permittivity between ±1 MV/cm at room temperature, from a fit that is probably extrapolated, and which of two directions in rutile a field lowers more, in r²SCAN+rVV10, PBEsol and the LDA: 1 value is off by 39%, 54% and 17%, or with signs 39%, 54% and 17% (mark 30%); the sign is right in 1, 1 and 1 of 1 (mark 100%). That misses.", "Undoped oxides' soft modes at room temperature, in r²SCAN+rVV10, PBEsol and the LDA: 11 values are off by a mean 17%, 27% and 15%, or with signs −14%, −27% and −9% (mark 15%). That misses.", "Undoped oxides' lattice constants at room temperature, in r²SCAN+rVV10, PBEsol and the LDA: 12 values are off by a mean 0.2%, 0.3% and 1.2%, or with signs −0.2%, −0.3% and −1.2% (mark 0.5%). That passes.", "Undoped oxides' optical permittivity, which for the first method is PBEsol's on its structure, in r²SCAN+rVV10, PBEsol and the LDA: 7 values are off by a mean 15%, 16% and 15%, or with signs 15%, 16% and 15% (mark 10%). That misses.", "Undoped oxides' gaps, mostly optical ones, in HSE06, the dielectric-dependent hybrid, r²SCAN+rVV10, PBEsol and the LDA: 18 values are off by a mean 8%, 6%, 29%, 42% and 40%, or with signs −2.6%, 3.0%, −29%, −42% and −40% (mark 10%); 11 changes are off by 38%, 20%, 38%, 48% and 43% of their mean size (mark 50%); the sign is right in 10, 11, 10, 9 and 10 of 11 (mark 80%). That passes.", "A ferroelectric cell's permittivity is that of one frozen domain. So a dopant or strain that makes it more polar can lower it here, and yet raise it at room temperature, by bringing the Curie point nearer. No such permittivity has a check against measurements.", "A finer k-mesh moved a soft mode's force constant by up to 0.1 eV/Å² in rutile, anatase and SrTiO₃, which is about 3% of a permittivity of 100, and 30% of one of 1,000. Equivalent axes can differ by as much. Four cases were repeated whole on finer meshes, which moved their gaps by under 1%.", "In the first 63 repeats in Quantum ESPRESSO, with other potentials, PBEsol's 1/ε differed by a median 3%. Soft crystals differed more: KTaO₃'s permittivity was about 330 here and 2,500 there, and BaO's 109 and 75.", "A doped cell is one arrangement, and not an average over them. So the arrangement, and the cell's shape, can decide the sign of a change, and of a trend with the share.", "The learned potential slightly favours polar forms. Of the first 135 cells that were searched again from another seed, two ended lower, by 1 and 4 meV per formula unit. "], "static_permittivity_along_a_b_c": {"r²SCAN+rVV10": [29.6, 29.6, 16.4], "PBEsol": [32.6, 32.6, 17.1], "LDA": [27.1, 27.1, 16.3]}, "mean_static_permittivity": {"r²SCAN+rVV10": 25.2, "PBEsol": 27.4, "LDA": 23.5}, "principal_static_permittivities": {"r²SCAN+rVV10": [16.3, 26.0, 33.4], "PBEsol": [17.0, 28.1, 37.1], "LDA": [16.2, 24.4, 29.8]}, "optical_permittivity_along_a_b_c": {"PBEsol on the r²SCAN+rVV10 structure": [5.37, 5.37, 5.15], "PBEsol": [5.37, 5.37, 5.17], "LDA": [5.35, 5.35, 5.16]}, "along b (the most polarisable axis in PBEsol)": {"static_permittivity's_numerical_range": {"r²SCAN+rVV10": [29.2, 30.2], "PBEsol": [31.9, 33.3], "LDA": [26.7, 27.5]}, "permittivity_between_fields_of_±1_MV_per_cm": {"r²SCAN+rVV10": 29.4, "PBEsol": 32.1, "LDA": 26.9}, "polarisation_gained_in_each_field_uC_per_cm2": {"r²SCAN+rVV10": [2.5, 2.53], "PBEsol": [2.74, 2.77], "LDA": [2.29, 2.3]}, "energy_stored_in_each_field_J_per_cm3": {"r²SCAN+rVV10": [1.24, 1.25], "PBEsol": [1.35, 1.37], "LDA": [1.14, 1.14]}}, "soft_mode_along_a_b_c_per_cm": {"r²SCAN+rVV10": [135, 135, 317], "PBEsol": [116, 116, 302], "LDA": [139, 139, 311]}, "its_share_of_the_ions'_permittivity": {"r²SCAN+rVV10": [0.14, 0.14, 0.11], "PBEsol": [0.19, 0.19, 0.16], "LDA": [0.11, 0.11, 0.18]}, "the_cell's_lowest_and_highest_optical_vibration_per_cm": {"PBEsol": [65, 822]}, "gap_eV": {"r²SCAN+rVV10": 2.77, "PBEsol": 2.38, "LDA": 2.38, "HSE06": 3.97, "dielectric-dependent hybrid": 4.14}, "dielectric-dependent_hybrid's_share_of_exact_exchange": 0.189, "space_group": {"r²SCAN+rVV10": "P2, whose arrangement is itself polar", "PBEsol": "P2, whose arrangement is itself polar", "LDA": "P2, whose arrangement is itself polar"}, "a_b_c_A": {"r²SCAN+rVV10": [3.82, 3.82, 9.747], "PBEsol": [3.823, 3.823, 9.816], "LDA": [3.792, 3.792, 9.729]}, "angles_deg": {"r²SCAN+rVV10": [90.0, 90.0, 90.0], "PBEsol": [90.1, 89.9, 90.0], "LDA": [90.0, 90.0, 90.0]}, "volume_per_formula_unit_A3": {"r²SCAN+rVV10": 35.56, "PBEsol": 35.87, "LDA": 34.97}, "mean_polar_shift_of_Ti_along_a_b_c_A": {"r²SCAN+rVV10": [-0.01, -0.01, 0.0], "PBEsol": [-0.01, -0.01, 0.0], "LDA": [-0.01, -0.01, 0.0]}, "polarisation_of_the_ions'_shifts_by_formal_charges_uC_per_cm2": {"r²SCAN+rVV10": 1.3, "PBEsol": 1.3, "LDA": 1.3}, "what_explains_them_in_r²SCAN+rVV10": {"by_element": {"Ti": {"mean_bond_A": 1.944, "shortest_bond_A": 1.85, "coordination": 5.7, "largest_shift_A": 0.09, "mean_PBEsol_born_charge_along_a_b_c_e": [5.64, 5.64, 5.11]}, "Sb": {"mean_bond_A": 1.971, "shortest_bond_A": 1.943, "coordination": 6.0, "largest_shift_A": 0.01, "mean_PBEsol_born_charge_along_a_b_c_e": [5.75, 5.75, 4.88]}, "Mg": {"mean_bond_A": 2.059, "shortest_bond_A": 2.032, "coordination": 5.9, "largest_shift_A": 0.0, "mean_PBEsol_born_charge_along_a_b_c_e": [2.38, 2.38, 2.36]}, "O": {"largest_shift_A": 0.12, "mean_PBEsol_born_charge_along_a_b_c_e": [-2.63, -2.63, -2.36]}}, "framework's_bonds": {"ideal": 48, "lost": 0, "new": 0}, "valence_edge": {"over_the_mean_potential_at_the_oxygen_cores_eV": 122.24, "elements'_shares": {"O": 0.98}}, "conduction_edge": {"over_the_mean_potential_at_the_oxygen_cores_eV": 125.0, "elements'_shares": {"Ti": 0.98}}}, "changes": {"from": "anatase TiO₂, stress-free", "1000 over the mean static permittivity": {"r²SCAN+rVV10": 18.6, "PBEsol": 17.2, "LDA": 20.2, "methods_agree_on_the_sign": "yes"}, "the permittivity between fields of ±1 MV/cm along the most polarisable axis": {"r²SCAN+rVV10": -27.9, "PBEsol": -30.5, "LDA": -26.2, "methods_agree_on_the_sign": "yes"}, "the gap, in eV": {"r²SCAN+rVV10": 0.22, "PBEsol": 0.24, "LDA": 0.27, "HSE06": 0.28, "dielectric-dependent hybrid": 0.64, "methods_agree_on_the_sign": "yes"}}, "r²SCAN+rVV10_structure": {"cell_A": [[3.821, 3.821, 0.0], [3.82, -3.82, 0.003], [-0.003, 0.003, -9.747]], "fractional_positions": {"Ti": "0.9951 0.5059 0.4919; 0.2447 0.2500 0.2500; 0.9951 0.9941 0.0081; 0.2374 0.7500 0.7500; 0.7671 0.2500 0.7500", "Sb": "0.5012 0.9998 0.4996; 0.5012 0.5002 0.0004", "Mg": "0.7511 0.7500 0.2500", "O": "0.0066 0.4908 0.3024; 0.0016 0.4998 0.7100; 0.0016 0.0002 0.7900; 0.4905 0.0072 0.2994; 0.2457 0.2504 0.0367; 0.2457 0.2496 0.4633; 0.5005 0.0007 0.7044; 0.0066 0.0092 0.1976; 0.2511 0.7433 0.5464; 0.2511 0.7567 0.9536; 0.5005 0.4993 0.7956; 0.7512 0.2566 0.5465; 0.7563 0.7475 0.0319; 0.7563 0.7525 0.4681; 0.7512 0.2434 0.9535; 0.4905 0.4928 0.2006"}}, "run_times": ["a search with the learned potential PET-MAD (24 atoms): 105 s on 16 vCPUs (AMD EPYC).", "a search with the learned potential PET-MAD (24 atoms): 194 s on 32 vCPUs (AMD EPYC).", "PBEsol relaxation in VASP, 3 runs (24 atoms): 110 to 157 s each on 16 vCPUs (AMD EPYC, Intel Xeon).", "PBEsol forces on displaced atoms in VASP, 3 runs (24 atoms): 911 to 1,521 s each on 16 vCPUs (AMD EPYC).", "r²SCAN+rVV10 relaxation in VASP (24 atoms): 884 s on 16 vCPUs (AMD EPYC).", "PBEsol permittivity and Born charges by perturbation theory in VASP, 2 runs (24 atoms): 1,184 to 1,566 s each on 16 vCPUs (AMD EPYC, Intel Xeon).", "r²SCAN+rVV10 forces on displaced atoms in VASP, 3 runs (24 atoms): 821 to 1,444 s each on 16 vCPUs (AMD EPYC, Intel Xeon).", "r²SCAN+rVV10 relaxation under constant forces in VASP, 2 runs (24 atoms): 663 to 1,040 s each on 16 vCPUs (Intel Xeon).", "r²SCAN+rVV10 levels on a fine mesh in VASP (24 atoms): 389 s on 16 vCPUs (Intel Xeon).", "PBEsol relaxation under constant forces in VASP, 2 runs (24 atoms): 163 to 239 s each on 16 vCPUs (AMD EPYC).", "PBEsol levels on a fine mesh in VASP, 2 runs (24 atoms): 192 to 314 s each on 16 vCPUs (AMD EPYC, Intel Xeon).", "LDA relaxation in VASP (24 atoms): 216 s on 16 vCPUs (AMD EPYC).", "LDA forces on displaced atoms in VASP (24 atoms): 841 s on 16 vCPUs (AMD EPYC).", "LDA permittivity and Born charges by perturbation theory in VASP (24 atoms): 740 s on 16 vCPUs (AMD EPYC).", "LDA relaxation under constant forces in VASP, 2 runs (24 atoms): 126 to 142 s each on 16 vCPUs (AMD EPYC).", "LDA levels on a fine mesh in VASP (24 atoms): 307 s on 16 vCPUs (AMD EPYC).", "HSE06 single point in VASP (24 atoms): 601 s on 32 vCPUs (Intel Xeon).", "dielectric-dependent hybrid single point in VASP (24 atoms): 600 s on 32 vCPUs (AMD EPYC)."]}